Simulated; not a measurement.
{"formula": "Pd5GaAs", "space_group": "P4/mmm", "property": "relaxed structure and formation energy", "method": {"name": "r²SCAN", "program": "dft", "known_error": "On alloys and other crystals with few anions or none in our tests, it missed measured formation enthalpies by 0.05 eV per atom and volumes by 1.5% on average."}, "notes": ["A learned potential took the relaxation's first steps, and DFT finished it. No distortion of lower symmetry was looked for, except any that an order of spins or orbitals brings, so the crystal may be unstable against one.", "The hull is built from a list of measured and predicted phases of these elements, in the same method. Most of those were relaxed by a learned potential and then loosely by DFT, which in a few left the potential's cell as it was.", "In our tests the cohesive energies of 22 transition metals missed by 0.4 eV per atom on average, and a compound carries its elements' errors in proportion.", "The states at the Fermi level are averaged over about 0.1 eV.", "A label such as Pd1 counts that element's sites, in the structure's order.", "Our list of phases has no other structure of this formula, so none was compared."], "values": {"formation_energy_eV_per_atom": -0.504, "energy_above_hull_meV_per_atom": 0, "cohesive_energy_eV_per_atom": 4.25, "band_gap_eV": 0.0, "states_at_fermi_level_per_eV_per_atom": 0.12, "unenhanced_sommerfeld_coefficient_mJ_per_K2_per_mol_of_atoms": 0.29, "density_g_per_cm3": 10.42, "volume_Å3_per_atom": 15.41, "magnetic_order": "none", "dimensions_of_bonding": 3, "is_polar": false, "nearest_neighbours_Å": {"Pd–As": 2.5, "Pd–Ga": 2.76, "Pd–Pd": 2.76}, "neighbours": {"Pd1": "8 Pd at 2.76 Å and 4 Ga at 2.80 Å [cuboctahedron]", "Pd2": "2 As at 2.50 Å (105° apart), 7 Pd (2 at 2.76, 4 at 2.80 and 1 at 3.05 Å) and 2 Ga at 2.76 Å", "Ga": "12 Pd (8 at 2.76 and 4 at 2.80 Å) [cuboctahedron]", "As": "8 Pd at 2.50 Å [AsPd₈ cube]"}, "shortest_distances_of_other_pairs_Å": {"Ga–Ga": 3.96}, "lowest_mixture_of_other_formulas": [{"formula": "Pd3As", "space_group": "I-4", "share_of_atoms": 0.571, "formation_energy_eV_per_atom": -0.368, "structure_is_from": "the Materials Project"}, {"formula": "Pd2Ga", "space_group": "Pnma", "share_of_atoms": 0.429, "formation_energy_eV_per_atom": -0.645, "structure_is_from": "the Materials Project"}], "energy_above_that_mixture_meV_per_atom": -17}, "structure": {"cell": {"a": 3.957, "c": 6.888}, "sites": [["Pd", "1a", 0, 0, 0], ["Pd", "4i", 0, 0.5, 0.2787], ["Ga", "1c", 0.5, 0.5, 0], ["As", "1b", 0, 0, 0.5]], "relaxed_in": "r²SCAN", "before_relaxation": {"source": "a calculated one from the Materials Project", "space_group": "P4/mmm", "cell": {"a": 3.96, "c": 6.895}, "sites": [["Pd", "1a", 0, 0, 0], ["Pd", "4i", 0, 0.5, 0.2787], ["Ga", "1c", 0.5, 0.5, 0], ["As", "1b", 0, 0, 0.5]]}}, "notes_on_the_results": {"notes": ["The formation energy is relative to fcc Pd (ferromagnetic in r²SCAN, unlike the real metal; the moments lower it by about 10 meV per atom), α-Ga and black As (not its usual form).", "The relaxed crystal is itself among the listed phases, one from the Materials Project, and the Materials Project or the COD lists a sample in its space group.", "No lower state came from starting with parallel spins.", "Its electrons could fill whole bands, but these overlap the next by at least 1.74 eV."]}, "run_times": {"relaxation_and_ground_state": ["r²SCAN single point, 5 runs (7 atoms): from 7 s (294 k-points, light settings) to 37 s (294 k-points, spin-polarised, light settings) on 4 vCPUs (Intel Xeon), summing to 1.7 min.", "r²SCAN relaxation (7 atoms, 384 k-points, 4 steps): 44 s on 4 vCPUs (Intel Xeon).", "r²SCAN single point with band energies (7 atoms, 392 k-points, bands at 205 k-points): 30 s on 4 vCPUs (Intel Xeon).", "Together these used 12 vCPU-minutes."]}}